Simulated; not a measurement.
{"material": "amorphous SiO₂/largely crystalline HfO₂ with an oxide layer of 50% Ba and 50% Sc", "family": "dipole layers between amorphous silica and largely crystalline hafnia", "design": {"dopant": "Sc", "codopant": "Ba", "share": 50}, "added_cations_1e14_per_cm2": {"Ba": 3.63, "Sc": 3.63}, "method": "Learned potentials made this structure. NEP89 quenched the two films, and PET-MAD relaxed them, and then, with every mass set to 25 u, melted the middle of the stack at 5000 K, held it at 3200 K for 4.5 ps, cooled it to 1400 K in 9 ps and then to 100 K, and relaxed it. r²SCAN at 500 eV (PAW, Γ point, dipole correction) then relaxed it for up to 12 steps, towards 0.12 eV/Å. Atoms tagged 0 stayed where the potentials put them, and those tagged 2 moved as one body. The undoped stacks' and crystalline oxides' values were calculated beforehand in the DFT code, with the same PAW files. A threshold shift is the vacuum step of a blank, which is the same stack with a layer of HfO₂, less this stack's.", "check_against_measurements": "This method missed its check: for six elements, differences between mean shifts were 0.32 V off, where 0.25 was allowed and predicting no change gives 0.44. That supports a large change's direction, and not its size. The other quantities are unchecked. No measured shift was compared for Ba. Measured with Sc alone, in other stacks: −0.05 V for a whole film of its oxide, with fixed charge taken out (Adachi et al., ECS Transactions 11(4), 157, 2007).", "limits": "There is no silicon channel, gate metal or fixed charge, and the layer was put at the interface by hand. The potentials have no explicit long-range electrostatics. PET-MAD's energies favour large dipoles more than r²SCAN's do, so it probably exaggerates differences between layers. The slab's free faces can set its gap. The melt's height is fixed by an assumed volume for each oxide, which the added thickness mostly repeats.", "note": "This is one small glass. Its step scatters from glass to glass by 0.6 to 1.2 V, depending on the layer, so only the mean of many is a prediction. A state's shares are as the DFT code divides it among the atoms, and another division would give other shares.", "zero_of_the_shifts": "The blank only adds HfO₂ to HfO₂, which should shift nothing, yet its vacuum step lies 0.26 ± 0.05 V from that of the stack with no layer, for an unknown cause. So the zero of these shifts is unsure by about that much, and those from the blank were mostly more negative than the measured ones.", "threshold_shift_of_all_cells_V": {"mean": -0.88, "standard_error": 0.081, "cells": 128, "mean_from_the_stack_with_no_layer": -0.615}, "r2SCAN": {"vacuum_step_hafnia_less_silica_eV": -1.707, "slab_gap_eV": 3.661, "highest_filled_state_shares": {"O": 0.93, "Si": 0.04, "Hf": 0.0, "Ba": 0.03, "Sc": 0.0}, "lowest_empty_state_shares": {"O": 0.42, "Si": 0.0, "Hf": 0.28, "Ba": 0.03, "Sc": 0.26}, "threshold_shift_V": 0.089, "largest_force_left_eV_per_angstrom": 0.103, "dopants": {"Ba": {"effective_coordination_number": 4.73, "oxygen_bond_angstrom": 2.717, "share_of_its_oxygens_on_Si": 0.63, "share_of_its_oxygens_on_Hf": 0.63}, "Sc": {"effective_coordination_number": 4.45, "oxygen_bond_angstrom": 2.027, "share_of_its_oxygens_on_Si": 0.22, "share_of_its_oxygens_on_Hf": 0.78}}, "Si_O_Si_bridges": 42, "oxygens_on_one_Si": 12, "O_O_bonds": 0}, "structure_from_the_learned_potentials": {"cell_angstrom": [10.5, 10.5, 29.0], "elements": "O O O O Si O Si O O O O O Si O O Si Si Si O Si Si O O O Si O Si O O Si O O O Si O O O O O Si Si O O Si O O O O O Si Si O O O O O O Si Si O Si O O O Si Si O O Si O O Si O O Hf Hf O O O O O O O O O Hf Hf O Hf O Hf Hf Hf Hf O O Hf O Hf O O O O O O O O Hf Hf O Hf Hf Hf O O O Hf O O O O O O Hf O Hf O O O O O O Hf Hf O O O Hf O O O O Hf Hf Ba Ba O Sc O O Sc O O O Sc O O Ba O O Ba Sc", "tags": "101100001101111010111001000011101101111100010001011101000000111001010010112112121122211212111222212212111212222211222221211211111212212111122212111111111111111111", "positions_angstrom": [[5.578, 9.215, 16.04], [8.443, 6.073, 7.616], [6.515, 4.722, 11.993], [7.217, 9.72, 14.273], [9.724, 2.888, 8.097], [2.887, 0.908, 7.802], [4.263, 3.494, 6.77], [10.034, 6.24, 5.606], [0.882, 8.882, 9.887], [4.556, 0.19, 14.042], [4.219, 4.968, 6.103], [10.127, 6.593, 9.873], [3.548, 1.765, 9.02], [4.989, 5.906, 10.072], [0.692, 7.495, 12.014], [7.697, 0.242, 5.627], [1.981, 1.938, 11.73], [8.454, 5.959, 5.983], [8.839, 0.499, 11.677], [2.242, 4.18, 13.902], [6.425, 5.966, 10.86], [3.634, 6.554, 7.964], [2.22, 6.694, 5.8], [0.383, 2.034, 11.628], [1.938, 1.7, 6.715], [7.77, 4.581, 5.392], [6.352, 8.117, 5.886], [4.83, 7.526, 5.742], [7.713, 5.519, 9.92], [5.087, 9.784, 10.106], [8.541, 3.113, 11.414], [3.028, 2.708, 6.014], [8.914, 8.861, 8.846], [9.075, 5.652, 9.057], [8.655, 2.882, 6.91], [9.379, 1.861, 9.323], [6.124, 1.406, 15.52], [2.499, 5.954, 16.99], [2.578, 2.104, 10.25], [9.383, 1.794, 10.963], [7.491, 9.409, 8.27], [9.236, 10.458, 5.183], [0.541, 7.594, 7.701], [3.644, 10.011, 12.9], [6.641, 9.567, 5.154], [3.904, 3.24, 8.362], [10.012, 4.357, 8.732], [6.653, 9.697, 9.645], [6.643, 8.289, 7.469], [3.881, 6.94, 9.49], [8.078, 4.274, 12.412], [2.477, 0.548, 12.407], [7.672, 0.173, 7.261], [4.281, 8.516, 9.496], [0.144, 10.117, 7.468], [0.609, 8.67, 5.3], [5.844, 3.1, 6.598], [0.024, 8.908, 8.549], [0.727, 7.261, 6.1], [7.322, 1.73, 5.075], [0.968, 7.323, 10.473], [2.475, 3.16, 12.668], [2.433, 6.702, 10.211], [1.306, 0.767, 5.543], [0.179, 10.134, 5.838], [5.894, 10.424, 14.919], [0.671, 2.4, 7.516], [6.546, 7.364, 11.545], [3.73, 6.478, 6.367], [7.495, 7.1, 5.341], [4.702, 0.77, 9.545], [7.357, 3.101, 5.981], [8.778, 9.309, 16.524], [0.685, 4.374, 14.408], [7.481, 7.209, 23.497], [1.337, 3.601, 19.892], [5.297, 3.68, 18.109], [8.629, 1.96, 23.925], [7.708, 7.1, 17.779], [8.955, 3.711, 22.112], [10.381, 2.023, 20.219], [9.735, 5.089, 16.508], [3.379, 5.456, 23.922], [0.982, 3.707, 21.919], [0.942, 8.959, 23.878], [1.151, 0.053, 19.853], [9.61, 2.026, 18.061], [8.63, 8.958, 23.925], [6.484, 3.953, 19.846], [6.23, 3.712, 21.912], [7.34, 8.171, 16.003], [9.359, 5.639, 14.579], [1.114, 7.229, 19.844], [7.482, 3.709, 23.498], [3.385, 8.963, 23.921], [6.189, 8.961, 23.866], [4.821, 8.962, 22.392], [2.917, 3.647, 15.281], [10.073, 8.96, 22.403], [3.384, 1.96, 23.921], [10.335, 7.211, 18.339], [3.701, 3.709, 22.104], [2.924, 5.596, 13.53], [4.945, 6.971, 18.069], [5.327, 2.066, 20.278], [3.705, 7.21, 22.112], [0.538, 2.238, 16.544], [4.82, 1.961, 22.392], [7.484, 0.208, 23.498], [0.94, 1.961, 23.88], [10.072, 1.96, 22.404], [2.234, 3.708, 23.502], [6.251, 0.063, 19.775], [0.028, 7.195, 14.609], [8.954, 7.213, 22.107], [6.184, 5.46, 23.869], [2.234, 7.209, 23.503], [6.231, 7.208, 21.91], [0.983, 7.212, 21.918], [5.042, 5.404, 20.205], [3.704, 0.212, 22.105], [2.639, 3.551, 18.165], [9.057, 5.55, 12.521], [2.239, 0.209, 23.504], [7.757, 1.008, 18.813], [6.279, 7.294, 19.578], [8.021, 3.6, 18.578], [10.297, 5.474, 20.285], [7.559, 5.693, 19.911], [0.937, 5.464, 23.87], [7.489, 8.952, 19.544], [8.627, 5.462, 23.922], [4.818, 5.459, 22.394], [3.767, 5.337, 18.369], [6.188, 1.962, 23.865], [5.074, 8.918, 20.267], [2.357, 5.558, 19.816], [1.203, 4.071, 16.518], [10.33, 8.944, 20.34], [8.957, 0.209, 22.112], [0.983, 0.208, 21.923], [6.232, 0.209, 21.912], [9.103, 5.507, 18.475], [10.068, 5.463, 22.398], [5.474, 4.549, 14.432], [8.567, 8.496, 12.118], [2.183, 8.895, 19.264], [9.182, 8.944, 18.41], [0.105, 3.9, 18.39], [8.443, 2.082, 16.502], [1.716, 7.213, 13.606], [2.945, 8.756, 13.63], [4.7, 9.766, 11.678], [5.124, 0.6, 18.143], [6.718, 1.98, 17.303], [7.56, 6.566, 14.869], [2.404, 1.698, 19.871], [9.22, 1.292, 14.356], [10.467, 0.146, 18.284], [8.006, 3.778, 13.969], [3.247, 8.567, 16.844], [3.984, 2.084, 18.725]]}, "structure_after_r2SCAN": {"cell_angstrom": [10.5, 10.5, 29.0], "elements": "O O O O Si O Si O O O O O Si O O Si Si Si O Si Si O O O Si O Si O O Si O O O Si O O O O O Si Si O O Si O O O O O Si Si O O O O O O Si Si O Si O O O Si Si O O Si O O Si O O Hf Hf O O O O O O O O O Hf Hf O Hf O Hf Hf Hf Hf O O Hf O Hf O O O O O O O O Hf Hf O Hf Hf Hf O O O Hf O O O O O O Hf O Hf O O O O O O Hf Hf O O O Hf O O O O Hf Hf Ba Ba O Sc O O Sc O O O Sc O O Ba O O Ba Sc", "tags": "101100001101111010111001000011101101111100010001011101000000111001010010112112121122211212111222212212111212222211222221211211111212212111122212111111111111111111", "positions_angstrom": [[5.699, 9.513, 16.149], [8.443, 6.073, 7.616], [6.624, 4.879, 12.056], [7.349, 9.956, 14.374], [9.724, 2.888, 8.097], [2.887, 0.908, 7.802], [4.263, 3.494, 6.77], [10.034, 6.24, 5.606], [0.898, 8.903, 9.875], [4.724, 0.398, 14.048], [4.219, 4.968, 6.103], [10.176, 6.596, 9.891], [3.544, 1.775, 9.029], [5.051, 5.976, 10.092], [0.785, 7.594, 12.027], [7.697, 0.242, 5.627], [2.032, 1.993, 11.774], [8.454, 5.959, 5.983], [8.726, 0.703, 11.773], [2.321, 4.314, 13.949], [6.495, 6.071, 10.87], [3.634, 6.554, 7.964], [2.22, 6.694, 5.8], [0.436, 1.968, 11.64], [1.938, 1.7, 6.715], [7.77, 4.581, 5.392], [6.352, 8.117, 5.886], [4.83, 7.526, 5.742], [7.761, 5.577, 9.938], [5.117, 9.81, 10.123], [8.748, 3.336, 11.559], [3.028, 2.708, 6.014], [8.915, 8.859, 8.85], [9.11, 5.672, 9.054], [8.655, 2.882, 6.91], [9.349, 1.947, 9.388], [6.306, 1.642, 15.595], [2.806, 6.277, 17.007], [2.63, 2.172, 10.292], [9.396, 1.925, 11.033], [7.491, 9.409, 8.27], [9.236, 10.458, 5.183], [0.541, 7.594, 7.701], [3.798, 10.14, 12.954], [6.641, 9.567, 5.154], [3.904, 3.24, 8.362], [10.012, 4.357, 8.732], [6.672, 9.735, 9.638], [6.643, 8.289, 7.469], [3.912, 6.964, 9.486], [8.193, 4.497, 12.521], [2.604, 0.632, 12.454], [7.672, 0.173, 7.261], [4.3, 8.544, 9.519], [0.144, 10.117, 7.468], [0.609, 8.67, 5.3], [5.844, 3.1, 6.598], [0.024, 8.908, 8.549], [0.727, 7.261, 6.1], [7.322, 1.73, 5.075], [1.004, 7.354, 10.484], [2.425, 3.222, 12.76], [2.471, 6.735, 10.224], [1.306, 0.767, 5.543], [0.179, 10.134, 5.838], [6.02, 10.673, 14.991], [0.671, 2.4, 7.516], [6.623, 7.482, 11.528], [3.73, 6.478, 6.367], [7.495, 7.1, 5.341], [4.692, 0.778, 9.555], [7.357, 3.101, 5.981], [8.947, 9.681, 16.624], [0.797, 4.609, 14.514], [7.733, 7.655, 23.662], [1.543, 4.055, 20.036], [5.523, 4.079, 18.251], [8.881, 2.406, 24.09], [7.905, 7.493, 17.924], [9.207, 4.157, 22.277], [10.594, 2.479, 20.378], [9.926, 5.463, 16.632], [3.631, 5.902, 24.087], [1.233, 4.153, 22.084], [1.194, 9.405, 24.042], [1.325, 0.499, 20.0], [9.772, 2.48, 18.211], [8.882, 9.404, 24.09], [6.711, 4.38, 19.994], [6.482, 4.158, 22.077], [7.503, 8.511, 16.139], [9.511, 5.917, 14.685], [1.321, 7.684, 20.003], [7.733, 4.156, 23.663], [3.637, 9.409, 24.086], [6.44, 9.407, 24.031], [5.073, 9.408, 22.556], [3.041, 3.872, 15.34], [10.324, 9.406, 22.568], [3.636, 2.406, 24.086], [10.565, 7.638, 18.47], [3.952, 4.156, 22.269], [3.018, 5.701, 13.484], [5.134, 7.413, 18.23], [5.531, 2.503, 20.446], [3.957, 7.656, 22.277], [0.736, 2.62, 16.757], [5.072, 2.408, 22.556], [7.736, 0.654, 23.663], [1.192, 2.407, 24.044], [10.324, 2.407, 22.569], [2.486, 4.154, 23.667], [6.451, 0.502, 19.929], [0.227, 7.432, 14.656], [9.205, 7.659, 22.272], [6.436, 5.906, 24.034], [2.486, 7.656, 23.667], [6.483, 7.654, 22.075], [1.235, 7.658, 22.083], [5.266, 5.819, 20.351], [3.956, 0.658, 22.27], [2.854, 3.967, 18.328], [9.139, 5.799, 12.634], [2.491, 0.655, 23.668], [7.907, 1.493, 18.962], [6.487, 7.727, 19.721], [8.27, 4.054, 18.756], [10.532, 5.917, 20.445], [7.774, 6.131, 20.064], [1.188, 5.91, 24.035], [7.689, 9.399, 19.642], [8.878, 5.908, 24.086], [5.07, 5.905, 22.558], [4.006, 5.743, 18.483], [6.44, 2.408, 24.03], [5.306, 9.35, 20.443], [2.576, 6.038, 19.892], [1.406, 4.437, 16.637], [10.539, 9.375, 20.502], [9.209, 0.656, 22.277], [1.235, 0.655, 22.087], [6.484, 0.655, 22.077], [9.317, 5.936, 18.621], [10.32, 5.909, 22.562], [5.546, 4.983, 14.47], [8.619, 8.679, 12.147], [2.361, 9.356, 19.383], [9.386, 9.36, 18.518], [0.325, 4.357, 18.534], [8.606, 2.49, 16.643], [1.868, 7.37, 13.594], [3.143, 8.889, 13.739], [4.795, 9.815, 11.712], [5.314, 1.015, 18.298], [6.859, 2.341, 17.372], [7.758, 6.92, 15.005], [2.603, 2.122, 20.036], [9.188, 1.544, 14.453], [10.594, 0.578, 18.465], [8.077, 4.049, 14.089], [3.338, 8.918, 16.903], [4.185, 2.5, 18.904]]}, "run_times": ["melt and quench of 2 cells with the learned potential PET-MAD, 64 runs (162 atoms): 1,989 to 7,762 s each on 4 vCPUs (AMD EPYC, Intel Xeon).", "r²SCAN relaxation, 128 runs (162 atoms): 109 to 644 s each on 16 vCPUs (AMD EPYC, Intel Xeon).", "HSE06 single point, 4 runs (162 atoms): 524 to 730 s each on 16 vCPUs (AMD EPYC)."]}